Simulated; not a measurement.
{"formula": "Y6Al2SiS14", "space_group": "P3", "property": "phonon spectrum", "method": {"name": "harmonic phonons by finite displacements in r²SCAN", "program": "The DFT code for the forces and phonopy 4.13 for the interpolation, with our own scripts for the force constants and sums", "known_error": "In our tests of r²SCAN on insulators without moments, the highest optical frequency at Γ, without any longitudinal shift, was typically 1.3% from the measured one (91 crystals) and the entropy at 298 K 1.2% (62), with nine in ten within about 6 and 4%, but one soft polar mode was 30% too low."}, "notes": ["The force constants are from frozen waves at 4 distinct wavevectors, on a superlattice that is at least 11 Å across.", "The LO–TO splitting is from Born charges and ε∞ found by perturbation theory with r²SCAN.", "The optical frequencies at Γ are without the shift of the longitudinal modes.", "The sums over the modes are given whether or not the crystal survives to each temperature, and leave out anharmonicity and thermal expansion.", "An instability between the calculated wavevectors could be missed, as could a weak one to a uniform strain.", "The Debye temperature is that of a Debye spectrum with the same mean frequency, and can lie far from the usual one, which rests on the sound waves.", "The dispersion's lines are in the reciprocal axes of the conventional cell, and run from Γ up to the wave that doubles the primitive cell. A point with * is interpolated, which is least sure for the lowest branches, and can make a real mode imaginary. At ζ = 0 the longitudinal modes have their shift for that direction.", "The remaining notes are on the crystal's structure and ground state.", "The gap in r²SCAN is typically 20 to 30% too narrow, by our tests."], "structure": {"cell": {"a": 9.699, "c": 5.924}, "sites": [["Y", "3d", 0.1132, 0.2986, 0], ["Y", "3d", 0.4729, 0.4383, 0.513], ["Al", "1a", 0, 0, 0.5845], ["Al", "1b", "1/3", "2/3", 0.6898], ["Si", "1c", "2/3", "1/3", 0.0895], ["S", "1a", 0, 0, 0.2114], ["S", "1c", "2/3", "1/3", 0.7319], ["S", "3d", 0.0981, 0.5684, 0.9243], ["S", "3d", 0.1862, 0.4243, 0.4586], ["S", "3d", 0.2417, 0.146, 0.7403], ["S", "3d", 0.4373, 0.1893, 0.2344]], "relaxed_in": "r²SCAN", "starting_structure": "a calculated one from the Materials Project"}, "values": {"has_imaginary_modes": false, "highest_frequency_cm-1": 555, "optical_frequencies_at_gamma_cm-1": [63, 89, 89, 93, 94, 94, 103, 107, 107, 121, 122, 122, 130, 130, 144, 144, 155, 155, 161, 162, 162, 173, 184, 184, 193, 195, 203, 203, 209, 209, 209, 217, 221, 221, 222, 234, 234, 242, 242, 243, 261, 261, 268, 275, 275, 278, 280, 280, 286, 294, 299, 299, 299, 313, 313, 319, 347, 347, 367, 401, 445, 445, 497, 523, 523, 539], "highest_longitudinal_frequency_at_gamma_cm-1": 551, "frequencies_at_zone_boundary_cm-1": {"M": [54, 57, 61, 64, 83, 88, 90, 95, 99, 100, 104, 111, 112, 115, 122, 126, 129, 139, 145, 149, 153, 160, 162, 165, 178, 182, 188, 191, 201, 204, 206, 209, 211, 216, 219, 220, 221, 225, 230, 235, 240, 247, 251, 258, 261, 264, 271, 276, 281, 282, 289, 293, 297, 300, 305, 312, 314, 318, 321, 348, 363, 367, 401, 446, 457, 497, 524, 530, 538], "A": [61, 61, 68, 68, 79, 79, 86, 93, 93, 95, 102, 116, 127, 127, 131, 133, 133, 145, 148, 148, 150, 150, 166, 166, 168, 186, 186, 192, 199, 199, 202, 202, 202, 209, 214, 214, 216, 225, 245, 245, 251, 251, 252, 254, 254, 262, 274, 274, 280, 283, 283, 285, 294, 304, 307, 307, 323, 323, 330, 330, 342, 374, 406, 446, 446, 510, 523, 523, 555], "L": [63, 66, 68, 75, 83, 84, 85, 90, 100, 102, 106, 110, 118, 121, 123, 131, 139, 142, 146, 151, 155, 156, 162, 164, 177, 188, 189, 192, 196, 197, 199, 202, 207, 209, 212, 216, 218, 224, 236, 243, 248, 250, 252, 254, 260, 262, 268, 275, 278, 282, 282, 288, 293, 303, 310, 313, 323, 325, 329, 330, 336, 375, 406, 446, 447, 507, 523, 525, 553]}, "dispersion_cm-1": {"(ζ, 0, 0)": {"ζ = 0": [0, 0, 0, 63, 89, 89, 93, 94, 94, 103, 107, 108, 121, 122, 123, 130, 131, 144, 146, 155, 160, 161, 162, 166, 173, 184, 185, 193, 195, 203, 209, 209, 209, 217, 221, 221, 222, 226, 233, 234, 242, 243, 243, 261, 262, 268, 275, 278, 280, 280, 286, 294, 294, 299, 299, 312, 313, 319, 321, 347, 367, 367, 401, 445, 458, 497, 523, 531, 539], "ζ = 1/4*": [32, 34, 53, 66, 84, 88, 90, 93, 95, 101, 104, 108, 117, 118, 125, 128, 131, 144, 145, 153, 157, 160, 162, 165, 176, 184, 186, 191, 198, 202, 206, 209, 212, 216, 218, 221, 222, 226, 232, 235, 240, 244, 249, 260, 261, 265, 273, 277, 280, 282, 288, 293, 296, 299, 301, 313, 315, 319, 319, 347, 365, 367, 401, 445, 457, 497, 523, 531, 539], "ζ = 1/2": [54, 57, 61, 64, 83, 88, 90, 95, 99, 100, 104, 111, 112, 115, 122, 126, 129, 139, 145, 149, 153, 160, 162, 165, 178, 182, 188, 191, 201, 204, 206, 209, 211, 216, 219, 220, 221, 225, 230, 235, 240, 247, 251, 258, 261, 264, 271, 276, 281, 282, 289, 293, 297, 300, 305, 312, 314, 318, 321, 348, 363, 367, 401, 446, 457, 497, 524, 530, 538]}, "(ζ, ζ, 0)": {"ζ = 0": [0, 0, 0, 63, 89, 89, 93, 94, 94, 103, 107, 108, 121, 122, 123, 130, 131, 144, 146, 155, 160, 161, 162, 166, 173, 184, 185, 193, 195, 203, 209, 209, 209, 217, 221, 221, 222, 226, 233, 234, 242, 243, 243, 261, 262, 268, 275, 278, 280, 280, 286, 294, 294, 299, 299, 312, 313, 319, 321, 347, 367, 367, 401, 445, 458, 497, 523, 531, 539], "ζ = 1/3*": [56, 67, 68, 72, 73, 78, 91, 94, 97, 102, 102, 108, 111, 119, 120, 130, 134, 141, 143, 150, 151, 159, 161, 161, 176, 179, 188, 196, 201, 202, 204, 211, 212, 216, 218, 221, 222, 224, 229, 236, 242, 247, 251, 259, 261, 262, 273, 274, 280, 283, 287, 295, 296, 302, 303, 310, 318, 319, 321, 353, 356, 366, 401, 447, 456, 497, 526, 529, 538], "ζ = 1/2": [54, 57, 61, 64, 83, 88, 90, 95, 99, 100, 104, 111, 112, 115, 122, 126, 129, 139, 145, 149, 153, 160, 162, 165, 178, 182, 188, 191, 201, 204, 206, 209, 211, 216, 219, 220, 221, 225, 230, 235, 240, 247, 251, 258, 261, 264, 271, 276, 281, 282, 289, 293, 297, 300, 305, 312, 314, 318, 321, 348, 363, 367, 401, 446, 457, 497, 524, 530, 538]}, "(0, 0, ζ)": {"ζ = 0": [0, 0, 0, 64, 89, 89, 94, 94, 99, 107, 107, 107, 122, 122, 128, 130, 130, 144, 144, 155, 155, 161, 162, 162, 184, 184, 191, 195, 203, 203, 206, 209, 209, 209, 219, 221, 221, 222, 233, 233, 242, 242, 243, 261, 261, 271, 275, 275, 278, 280, 280, 293, 296, 299, 299, 313, 313, 314, 336, 347, 347, 367, 402, 445, 445, 506, 523, 523, 551], "ζ = 1/4*": [45, 46, 66, 72, 75, 76, 83, 88, 98, 102, 103, 107, 123, 125, 130, 134, 135, 144, 147, 153, 155, 164, 164, 165, 173, 186, 186, 192, 197, 201, 202, 204, 210, 211, 215, 217, 218, 222, 236, 244, 244, 247, 251, 254, 258, 266, 274, 276, 279, 279, 280, 289, 298, 301, 307, 308, 312, 321, 338, 340, 341, 371, 404, 445, 445, 508, 523, 523, 553], "ζ = 1/2": [61, 61, 68, 68, 79, 79, 86, 93, 93, 95, 102, 116, 127, 127, 131, 133, 133, 145, 148, 148, 150, 150, 166, 166, 168, 186, 186, 192, 199, 199, 202, 202, 202, 209, 214, 214, 216, 225, 245, 245, 251, 251, 252, 254, 254, 262, 274, 274, 280, 283, 283, 285, 294, 304, 307, 307, 323, 323, 330, 330, 342, 374, 406, 446, 446, 510, 523, 523, 555]}}, "density_of_states": {"bin_width_cm-1": 40, "percent_of_modes": [0, 6, 12, 12, 11, 14, 14, 12, 5, 2, 1, 3, 1, 4]}, "mean_frequency_cm-1": 230, "mean_frequency_by_element_cm-1": {"Y": 136, "Al": 305, "Si": 398, "S": 248}, "debye_temperature_of_the_mean_frequency_K": 441, "widest_gap_cm-1": 39, "branch_groups": [{"branches": 62, "range_cm-1": [0, 375], "kinetic_energy_percent": {"S": 62, "Y": 29}}, {"branches": 1, "range_cm-1": [401, 406], "kinetic_energy_percent": {"S": 100}}, {"branches": 2, "range_cm-1": [445, 458], "kinetic_energy_percent": {"Al": 55, "S": 44}}, {"branches": 1, "range_cm-1": [497, 510], "kinetic_energy_percent": {"Al": 60, "S": 38}}, {"branches": 2, "range_cm-1": [523, 531], "kinetic_energy_percent": {"Si": 60, "S": 39}}, {"branches": 1, "range_cm-1": [538, 555], "kinetic_energy_percent": {"Si": 64, "S": 36}}], "zero_point_energy_meV_per_atom": 42.8, "vibrational_free_energy_meV_per_atom": {"50 K": 42, "100 K": 40, "200 K": 26, "298 K": 2, "600 K": -112, "1000 K": -321}, "vibrational_entropy_J_per_K_mol_atoms": {"50 K": 2.1, "100 K": 7.8, "200 K": 19.0, "298 K": 27.4, "600 K": 43.7, "1000 K": 56.2}, "isochoric_heat_capacity_J_per_K_mol_atoms": {"50 K": 4.7, "100 K": 12.2, "200 K": 19.6, "298 K": 22.1, "600 K": 24.2, "1000 K": 24.7}, "isochoric_specific_heat_at_298_K_J_per_g_K": 0.479, "mean_on_site_force_constant_N_per_m": {"Y": 120, "Al": 174, "Si": 313, "S": 134}, "rms_displacement_along_one_axis_at_298_K_Å": {"Y": 0.092, "Al": 0.089, "Si": 0.081, "S": 0.09}, "rms_displacement_along_one_axis_at_0_K_Å": {"Y": 0.042, "Al": 0.052, "Si": 0.047, "S": 0.051}, "rms_displacement_by_axis_at_298_K_Å": {"Y": {"c": 0.1, "perpendicular to c": 0.088}, "Al": {"c": 0.092, "perpendicular to c": 0.087}, "Si": {"c": 0.074, "perpendicular to c": 0.084}, "S": {"c": 0.094, "perpendicular to c": 0.087}}}, "ground_state": {"method": "r²SCAN", "program": "dft", "energy_above_hull_meV_per_atom": 5, "magnetic_order": "none"}, "notes_on_the_results": {"notes": ["The zone's boundary is listed only where a wave doubles the cell. The softest mode there has 62% of its kinetic energy on Y and 33% on S, and moves the atoms mostly perpendicular to c. Y moves furthest."]}, "run_times": {"this_property": ["r²SCAN single point (23 atoms, 48 k-points): 43 s on 4 vCPUs (AMD EPYC).", "r²SCAN single point, 207 runs: from 12 s (23 atoms, 48 k-points) to 49 s (46 atoms, 24 k-points) on 16 vCPUs (AMD EPYC), summing to 99 min.", "r²SCAN DFPT permittivity and Born charges with their ground state (23 atoms, 24 k-points, further k-points of its own for the field's response): 22 s on 16 vCPUs (AMD EPYC).", "phonopy, phonon spectrum and thermal properties from given force constants (23 atoms): 7 s on 4 vCPUs (AMD EPYC).", "phonopy, phonon density of states from given force constants (23 atoms): 3 s on 4 vCPUs (AMD EPYC).", "phonopy, phonon dispersion from given force constants (23 atoms): 2 s on 4 vCPUs (AMD EPYC).", "Together these used 27 vCPU-hours."]}}